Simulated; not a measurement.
{"formula": "Ta5V5Si6", "space_group": "Amm2", "property": "electric field gradients and quadrupole couplings", "method": {"name": "r²SCAN", "program": "dft", "known_error": "In our tests on 74 crystals, none a known magnet or with a U, 83 quadrupole couplings lay typically 10% from the measured ones, but small ones can be far off, and in four salts with nearly degenerate d orbitals Fe's Mössbauer splittings were mostly 1.6 to 3 times too large."}, "notes": ["The gradients are for atoms at rest. Vzz is the tensor's principal value of largest size. A coupling is the size of eQVzz/h, for the isotope's tabulated quadrupole moment Q (Stone, IAEA, INDC(NDS)-0833, 2021). A site's number counts its element's sites in the structure's order.", "Spin–orbit coupling is left out, which can move the gradients at and beside Ta. In our tests it moved some heavy elements' by next to nothing, and Bi's in Bi₂Se₃ by over half.", "The gradients are those of the magnetic state, whose order, uneven filling of the orbitals or slight distortion can give a site a gradient or an asymmetry that the structure's symmetry forbids. Where it makes a site's atoms differ, the largest is given. An NQR line leaves out the hyperfine field of that order, which would split it.", "The remaining notes are on the crystal's structure and ground state.", "r²SCAN can give a metal moments that are too large, or that the real one lacks, and can choose the wrong order."], "caution": "Some of these results are doubtful; see the notes after them.", "values": {"sites": {"Ta1": {"Vzz_1e21_V_per_m2": -0.36, "asymmetry": 0.83, "isotope": "181Ta", "quadrupole_coupling_size_MHz": 27.5, "highest_NQR_line_MHz": 5.46}, "Ta2": {"Vzz_1e21_V_per_m2": 3.15, "asymmetry": 0.81, "isotope": "181Ta", "quadrupole_coupling_size_MHz": 241, "highest_NQR_line_MHz": 48.0}, "Ta3": {"Vzz_1e21_V_per_m2": 7.88, "asymmetry": 0.39, "isotope": "181Ta", "quadrupole_coupling_size_MHz": 604, "highest_NQR_line_MHz": 127}, "V1": {"Vzz_1e21_V_per_m2": -1.13, "asymmetry": 0.89, "Vzz_axis": "along c (towards a neighbouring Si)", "isotope": "51V", "quadrupole_coupling_size_MHz": 1.43, "highest_NQR_line_MHz": 0.28}, "V2": {"Vzz_1e21_V_per_m2": -4.27, "asymmetry": 0.3, "Vzz_axis": "along a (towards a neighbouring V)", "isotope": "51V", "quadrupole_coupling_size_MHz": 5.37, "highest_NQR_line_MHz": 1.14}, "Si1": {"Vzz_1e21_V_per_m2": 4.16, "asymmetry": 0.38}, "Si2": {"Vzz_1e21_V_per_m2": 3.51, "asymmetry": 0.6}, "Si3": {"Vzz_1e21_V_per_m2": 3.19, "asymmetry": 0.65}, "Si4": {"Vzz_1e21_V_per_m2": 3.3, "asymmetry": 0.42}}}, "structure": {"cell": {"a": 4.929, "b": 12.657, "c": 7.344}, "sites": [["Ta", "2a", 0, 0, 0], ["Ta", "4d", 0, 0.1169, 0.3549], ["Ta", "4e", 0.5, 0.1246, 0.1122], ["V", "2b", 0.5, 0, 0.4909], ["V", "8f", 0.2519, 0.1678, 0.74], ["Si", "2a", 0, 0, 0.6437], ["Si", "2b", 0.5, 0, 0.8306], ["Si", "4d", 0, 0.2043, 0.0347], ["Si", "4e", 0.5, 0.1956, 0.4403]], "relaxed_in": "r²SCAN", "starting_structure": "a calculated one from the Alexandria database"}, "ground_state": {"method": "r²SCAN", "program": "dft", "energy_above_hull_meV_per_atom": 12, "magnetic_order": "ferromagnetic", "kind_of_order_is_decided_in_this_method": false}, "notes_on_the_results": {"notes": ["By Löwdin's projections, V1's d orbitals hold 3.97 electrons, and dxy + dx²−y² − (dxz + dyz)/2 − dz² is −0.08, with z along the axis of Vzz; V2's d orbitals hold 4.08 electrons, and dxy + dx²−y² − (dxz + dyz)/2 − dz² is −0.13, with z along the axis of Vzz. These counts move charge from anions to cations, so they compare only between sites with like neighbours, and to about 0.03 electron. A positive imbalance makes Vzz more positive, but uneven p orbitals, which aren't counted, often outweigh it.", "At Ta1, Ta2, Ta3, Si1, Si2, Si3 and Si4, a coarser mesh of k-points may change the gradient by up to a quarter, or by 0.04 × 10²¹ V/m² where it is small.", "Where the asymmetry is near 1, Vzz's sign and axis say little.", "The remaining notes are on the crystal's structure and ground state.", "The magnetic order is undecided, since the lowest states are too close to rank with confidence."]}, "run_times": {"this_property": ["r²SCAN single point with electric field gradients, 2 runs (16 atoms, spin-polarised): 77 s (384 k-points) and 2.8 min (864 k-points) on 16 vCPUs (AMD EPYC).", "r²SCAN single point (16 atoms, 384 k-points, spin-polarised): 1.8 min on 16 vCPUs (AMD EPYC).", "Together these used 94 vCPU-minutes."]}}